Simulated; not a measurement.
{"step": "Ru(CH2CHCH2)(CH2CCH2)(cod)* → Ru(CH2CHCH2)(cod)* + CH2CCH2*", "abbreviations": {"cod": "1,5-cyclooctadiene, C8H12"}, "face": "Ru(0001)", "about": "Part of a network of reactions for the thermal atomic layer deposition of Ru on itself. The slab was cut from the crystal at rev-vdW-DF2's lattice (a = 2.711, c = 4.276 Å), and is 6.4 Å thick, with its lowest 50% of atoms held. In rev-vdW-DF2's tests of this slab with Cl, CO and an adatom, a finer k-mesh than the energies' moved an energy of adsorption by up to 0.01 eV (0.5%), a wider cell (where the site was the same) by 0.01 eV (0.6%), and more held layers by 0.07 eV (3.3%), where the percentages are of those energies' mean size.", "method": "Plane-wave PAW DFT in our DFT code. rev-vdW-DF2 made the structures and vibrations, from starts that learned potentials proposed, and r²SCAN+rVV10, optB88-vdW and RPBE are single points on those structures. optB88-vdW is close kin to rev-vdW-DF2, so their agreement shows little, and RPBE has no dispersion, so it binds large fragments too weakly. A star marks what is adsorbed. Each fragment is alone in its cell on a clean face, where a film that grows is crowded and rough. Energies are electronic, with no zero-point energy unless they say so. The slab is Ru100, with its lowest 50 atoms held, in a cell of 1.59 nm² by 25 Å, with a dipole correction. Its k-mesh is 2×2 shifted for structures and 3×3 shifted for energies, which are extrapolated from a Gaussian smearing of 0.2 eV. Each energy had a search for lower electronic states. rev-vdW-DF2's also tested for a magnet, and the other methods have spin only where it found one. Wavenumbers are with the slab held still, so by the reduced mass the stretch of a bond to one of its atoms is too low, by up to about half where that atom is much the lighter. Reactants and products are each at their lowest found, and apart, from runs that aren't among those timed here. Atoms count as bonded within 1.22 times the sum of their covalent radii plus 0.1 Å, and hollows of different stacking aren't told apart.", "search": "The learned potential PET-MAD began 32 scans, and refined the lowest, which it also tried at 24 other places. Another learned potential climbed from 32 copies of the lowest tops. A second search began from a low pose of Ru(CH2CHCH2)(CH2CCH2)(cod)* that DFT had relaxed. DFT tried 3 of the lowest paths, and a lower one may exist. Moves between sites and conformers are taken to be faster than the step. One calculator jumped between all these structures, which is the likely cause of any warning on its trajectory's energy.", "known_errors": ["Against 15 barriers of small molecules on Ru, Rh, Ir and NiAl, derived from measurements (three are those of functionals that match molecular beams, one of them RPBE), the mean absolute error was 0.41 eV (46% of the mean size) in rev-vdW-DF2, 0.50 (55%) in r²SCAN+rVV10, 0.35 (39%) in optB88-vdW and 0.16 (18%) in RPBE. On average rev-vdW-DF2 put the 7 from the gas 0.56 eV (77%) too low, the 5 splittings on the surface 0.29 eV (31%) too low and the 3 recombinations 0.28 eV (22%) too high. In rev-vdW-DF2, 29 differences between them of over 0.2 eV (0.87 on average) were 58% off, and 86% had the right sign. So rev-vdW-DF2 missed our pass mark (0.2 eV and 25%, with differences under 50% off and 85% right in sign). RPBE met it. Trends between faces are barely tested. No measured case had a halogen, a precursor or a large ligand, or was on Mo or a silicide.", "In all 26 whole reactions that were checked against tabulated enthalpies (of metal halides, carbonyls and RuO₄), all four methods put the way from the gaseous precursor to the film too far uphill, by a mean 1.6 to 1.9 eV a molecule (47% to 57% of the mean size). Their spread doesn't show this error, and how it's shared among the steps is unknown.", "A random 162 steps were searched again on PET-MAD alone, about three times as hard and from another seed. In rev-vdW-DF2 its top was over 0.1 eV lower (about 14% of a typical barrier) in 24, and that much higher in 11. Only 10 of the lower ones were converged saddles that lead to the products, and those were at most 0.5 eV lower.", "As a test of the program alone, VASP made r²SCAN+rVV10 single points on the same structures for 1099 steps of smaller fragments without spin. Its barriers differed from our DFT code's by a mean 0.004 eV (0.6% of their mean size), and by at most 0.03."], "outcome": "The top is a saddle that was converged on DFT's forces, with a negative curvature along its mode. DFT relaxations from its two sides gave the structures before and after it. Those could stop at 0.05 eV/Å, so either may be a shelf and no true minimum.", "top_above_the_reactants_eV": {"rev-vdW-DF2": 0.45, "r²SCAN+rVV10": 0.52, "optB88-vdW": 0.32, "RPBE": 0.3, "range": "0.22 eV, 55% of their mean size (0.20 eV without RPBE)"}, "reaction_energy_eV": {"rev-vdW-DF2": -0.38, "r²SCAN+rVV10": -0.39, "optB88-vdW": -0.46, "RPBE": -0.69, "range": "0.31 eV, 65% of their mean size (0.08 eV without RPBE)", "signs": "agree"}, "rates": {"about": "By transition-state theory, at kT/h over the highest in free energy of the top and the two sides, with no tunnelling, diffusion or count of equivalent paths. Where two fragments meet, a constant is per site, and is to be multiplied by both coverages. The adsorbate's atoms vibrate harmonically on a rigid slab, with imaginary modes and those under 50 cm⁻¹ raised to that, which understates the entropy of what is loosely bound.", "°C": [200, 300, 400], "forward": {"rev-vdW-DF2_zero_point_change_to_the_top_eV": 0.05, "rev-vdW-DF2_prefactor_over_the_top_at_300_°C_per_s": "6.7e+12", "log10_rate_constant_per_s": {"rev-vdW-DF2": [7.4, 8.4, 9.1], "r²SCAN+rVV10": [6.7, 7.8, 8.5], "optB88-vdW": [8.9, 9.6, 10.1], "RPBE": [9.0, 9.7, 10.2], "range": [2.3, 1.9, 1.7], "range_without_RPBE": [2.2, 1.8, 1.6]}}, "backward": {"rev-vdW-DF2_zero_point_change_to_the_top_eV": 0.06, "rev-vdW-DF2_prefactor_over_the_top_at_300_°C_per_s": "8.6e+11", "log10_rate_constant_per_s": {"rev-vdW-DF2": [2.4, 4.1, 5.2], "r²SCAN+rVV10": [1.6, 3.4, 4.6], "optB88-vdW": [3.0, 4.6, 5.6], "RPBE": [0.8, 2.7, 4.1], "range": [2.2, 1.9, 1.5], "range_without_RPBE": [1.4, 1.2, 1.0]}}}, "in_rev-vdW-DF2": {"apart": {"Ru(CH2CHCH2)(CH2CCH2)(cod)*": "Ru to 3 Ru; C to 2 Ru (×3); C to 1 Ru (×4); H to 1 Ru (×2)", "Ru(CH2CHCH2)(cod)*": "Ru to 3 Ru; C to 2 Ru; H to 1 Ru; C to 1 Ru (×2)", "CH2CCH2*": "C to 1 Ru (×2); C to 2 Ru"}, "along_the_path": {"before": {"eV_against_the_top_on_the_structures_mesh": -0.12, "parting_Ru1–C13_Å": 2.33, "bonded": "Ru to 3 Ru; C to 3 Ru; H to 1 Ru (×2); C to 1 Ru; C to 2 Ru (×3)"}, "top": {"eV_against_the_top_on_the_structures_mesh": 0.0, "parting_Ru1–C13_Å": 3.1, "bonded": "Ru to 3 Ru; C to 2 Ru (×4); H to 1 Ru (×3); C to 1 Ru"}, "after": {"eV_against_the_top_on_the_structures_mesh": -0.23, "parting_Ru1–C13_Å": 3.93, "bonded": "Ru to 3 Ru; C to 2 Ru (×5); H to 1 Ru (×4); C to 1 Ru"}}, "at_the_top": {"bonds_to_the_slab_Å": {"Ru1–Ru(s)": [2.58, 2.74, 2.81], "C2–Ru(s)": [2.19, 2.36], "H3–Ru(s)": [1.97], "C5–Ru(s)": [2.22], "C10–Ru(s)": [2.29, 2.37], "C13–Ru(s)": [2.09, 2.15], "C14–Ru(s)": [2.29, 2.32], "H15–Ru(s)": [1.98], "H18–Ru(s)": [1.87]}, "own_bonds_Å": {"C2–H3": 1.15, "C2–C5": 1.46, "Ru1–C7": 2.19, "C5–C7": 1.48, "C10–C13": 1.44, "C13–C14": 1.44, "Ru1–C17": 2.19, "C17–H18": 1.16, "Ru1–C19": 2.13, "C17–C19": 1.45, "C19–C21": 1.52, "C21–C24": 1.54, "Ru1–C27": 2.2, "C24–C27": 1.52, "Ru1–C29": 2.17, "C27–C29": 1.42, "C29–C31": 1.51, "C17–C34": 1.52, "C31–C34": 1.53}, "bader_charge_e": -0.83, "bader_charges_e": {"Ru1": 0.52, "C2": -0.25, "C5": -0.12, "C7": -0.11, "C10": -0.22, "C13": -0.25, "C14": -0.24, "C17": -0.18, "C19": -0.08, "C21": 0.05, "C24": 0.05, "C27": -0.1, "C29": -0.1, "C31": 0.04, "C34": 0.05}, "work_function_eV": {"clean": 5.29, "with_it": 4.25}, "d_band_centre_of_the_bonded_atoms_when_clean_eV": -1.46, "largest_move_of_a_slab_atom_Å": 0.13, "wavenumbers_cm-1": "26i 57 74 80 97 118 149 170 184 192 216 228 251 258 265 277 296 299 308 339 340 348 372 412 433 440 477 478 529 533 550 645 654 657 670 690 707 762 783 794 812 835 864 866 874 892 897 906 935 941 950 959 966 975 984 994 1030 1048 1051 1079 1097 1124 1134 1145 1157 1174 1199 1214 1230 1244 1251 1274 1276 1292 1307 1316 1336 1351 1383 1386 1395 1405 1406 1426 1431 1439 1455 2225 2437 2539 2614 2758 2881 2898 2906 2916 2924 2939 2945 2958 2962 2964 2983 2995 2998 3014 3020 3032", "structure_Å": "Ru1 0.00 0.00 2.21; C2 0.03 -4.38 1.84; H3 -0.79 -5.18 1.96; H4 0.93 -4.72 2.38; C5 -0.49 -3.04 2.12; H6 -1.60 -3.01 2.18; C7 0.18 -2.04 2.98; H8 -0.27 -2.04 3.99; H9 1.26 -2.23 3.07; C10 3.65 -1.93 1.97; H11 3.01 -2.86 2.03; H12 4.50 -2.01 2.66; C13 2.98 -0.67 1.73; C14 3.74 0.54 1.91; H15 3.17 1.52 1.99; H16 4.59 0.59 2.61; C17 -1.82 1.17 2.52; H18 -2.76 1.25 1.84; C19 -1.90 -0.13 3.17; H20 -2.56 -0.86 2.67; C21 -1.87 -0.27 4.68; H22 -2.78 0.20 5.11; H23 -1.95 -1.34 4.92; C24 -0.59 0.33 5.30; H25 -0.27 -0.29 6.14; H26 -0.80 1.32 5.72; C27 0.55 0.45 4.29; H28 1.44 -0.15 4.52; C29 0.74 1.60 3.49; H30 1.77 1.82 3.19; C31 -0.16 2.81 3.52; H32 -0.02 3.37 4.47; H33 0.16 3.49 2.71; C34 -1.64 2.45 3.32; H35 -2.15 3.28 2.80; H36 -2.16 2.34 4.29; Ru(s) -1.03 -0.79 -0.02; Ru(s) 1.69 -0.76 0.10; Ru(s) 0.37 1.60 0.02; Ru(s) 0.35 -3.14 0.08; Ru(s) -0.97 -5.49 0.02; Ru(s) 3.10 -3.15 0.01; Ru(s) 4.41 -0.79 0.13; Ru(s) 3.11 1.63 0.01; Ru(s) -2.30 1.55 0.05"}}, "notes": ["Whatever has over nine atoms other than H is in a wider cell than the rest. Each energy is taken against its own cell's clean slab."], "doubts": ["Some of these results are doubtful; see the notes after them."], "notes_on_the_results": {"doubts": ["Ru(CH2CHCH2)(CH2CCH2)(cod)* is 0.30 eV higher in rev-vdW-DF2 in the lowest pose found with no bond past the usual limit."]}, "run_times": ["a search for a fragment's poses with the learned potential PET-MAD (136 atoms): 1,227 s on 16 vCPUs (AMD EPYC).", "a search for a step's saddles with the learned potential PET-MAD, 2 runs (136 atoms): 1,154 to 2,538 s each on 16 vCPUs (AMD EPYC, Intel Xeon).", "rev-vdW-DF2 search for a saddle and its ends in our DFT code, with the learned potential PET-MAD choosing the steps, 4 runs (136 atoms): 1,572 to 10,935 s each on 16 vCPUs (AMD EPYC).", "rev-vdW-DF2 relaxation of a slab in our DFT code (100 atoms): 82 s on 16 vCPUs (AMD EPYC).", "rev-vdW-DF2 single point on a slab in our DFT code, with a search for lower electronic states, 3 runs (100 to 136 atoms): 47 to 1,606 s each on 16 vCPUs (AMD EPYC).", "r²SCAN+rVV10 single point on a slab in our DFT code, with a search for lower electronic states, 2 runs (100 to 136 atoms): 266 to 424 s each on 16 vCPUs (AMD EPYC).", "optB88-vdW single point on a slab in our DFT code, with a search for lower electronic states, 2 runs (100 to 136 atoms): 78 to 132 s each on 16 vCPUs (AMD EPYC).", "RPBE single point on a slab in our DFT code, with a search for lower electronic states, 2 runs (100 to 136 atoms): 54 to 103 s each on 16 vCPUs (AMD EPYC).", "searches for saddles and their ends with a learned potential, and not DFT (136 atoms): 23 s on one shared H100.", "rev-vdW-DF2 relaxation of a held top in our DFT code, with the learned potential PET-MAD choosing the steps (136 atoms): 212 s on 16 vCPUs (Intel Xeon).", "rev-vdW-DF2 force constants of an adsorbate by finite differences in our DFT code, 6 runs (136 atoms): 1,183 to 2,921 s each on 16 vCPUs (AMD EPYC, Intel Xeon)."]}